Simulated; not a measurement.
{"formula": "TlInS2", "space_group": "R-3m", "property": "electronic permittivity and Born charges", "method": {"name": "HSE06 perturbation theory, with the ions held, on the structure from r²SCAN", "program": "dft", "known_error": "In our tests of HSE06 on 19 crystals without moments, the electronic permittivity was typically 2% from the measured one, and at worst 35% too low."}, "notes": ["The indices and the reflectance, at normal incidence, hold well below the gap and above the vibrations, and the polarisability is by Clausius and Mossotti's relation. A single permittivity is a mean over directions, and the single index and the reflectance follow from the mean electronic permittivity. The principal indices are listed lowest first, and the birefringence is their spread.", "Tensors have x along a and y in the plane of a and b, and a Born tensor is that of the atom at its site's listed position, with a row for each direction of the field.", "The structure's stability wasn't tested in HSE06.", "The values leave out spin–orbit coupling.", "The remaining notes are on the crystal's structure and ground state.", "The measured crystal that matches it was made under high pressure, and may be only metastable at normal pressure."], "caution": "Some of these results are doubtful; see the notes after them.", "structure": {"cell": {"a": 3.871, "c": 22.428}, "sites": [["Tl", "3a", 0, 0, 0], ["In", "3b", 0, 0, 0.5], ["S", "6c", 0, 0, 0.2307]], "relaxed_in": "r²SCAN", "starting_structure": "a measured one from the Crystallography Open Database"}, "values": {"electronic_permittivity": 8.33, "refractive_index": 2.89, "principal_refractive_indices": [2.767, 2.767, 3.108], "birefringence": 0.341, "reflectance_below_the_gap": 0.235, "electronic_polarisability_Å3_per_formula_unit": 16.4, "electronic_permittivity_tensor": [[7.66, 0, 0], [0, 7.66, 0], [0, 0, 9.66]], "born_charges_e": [{"site": "Tl", "mean": 2.25, "tensor": [[1.69, 0, 0], [0, 1.69, 0], [0, 0, 3.37]]}, {"site": "In", "mean": 4.09, "tensor": [[4.37, 0, 0], [0, 4.37, 0], [0, 0, 3.55]]}, {"site": "S", "mean": -3.17, "tensor": [[-3.03, 0, 0], [0, -3.03, 0], [0, 0, -3.46]]}]}, "measured": ["Measured on TlInS2 (C2/c): electronic permittivity 6.55 (in the basal plane, 300 K, Wemple-DiDomenico fit to the visible and near-infrared index).", "Measured on TlInS2 (C2/c): refractive index 2.56 (in the basal plane, 300 K, Wemple-DiDomenico fit to the index from reflection and transmission).", "Measured on TlInS2 (C2/c): refractive index 2.7 (at 700 nm, in the basal plane, 300 K, reflection and transmission)."], "ground_state": {"method": "r²SCAN", "program": "dft", "energy_above_hull_meV_per_atom": 0, "magnetic_order": "none"}, "notes_on_the_results": {"notes": ["Those differ slightly, which adds to the error of any difference between the runs, and can by itself fail a check.", "The field's first k-mesh was too coarse, so HSE06's response is from a finer one.", "Where the gap without exact exchange is narrow or closed, as it is here, HSE06's electronic permittivity can be far off.", "The remaining notes are on the crystal's structure and ground state.", "Without spin–orbit coupling, a narrow gap in r²SCAN of a compound of Sb, Te, Hg or Tl can be too wide as well as too narrow."]}, "run_times": {"this_property": ["HSE06 single point (4 atoms, 49 k-points): 8 s on 16 vCPUs (AMD EPYC).", "HSE06 DFPT permittivity and Born charges with their ground state (4 atoms, 49 k-points): 2.8 min on 16 vCPUs (Intel Xeon).", "r²SCAN DFPT permittivity and Born charges with their ground state (4 atoms, 49 k-points): 20 s on 4 vCPUs (AMD EPYC).", "r²SCAN DFPT permittivity and Born charges with their ground state (4 atoms, 196 k-points, 784-point k-mesh for the density and further k-points of its own for the field's response): 41 s on 4 vCPUs (AMD EPYC).", "HSE06 DFPT permittivity and Born charges with their ground state (4 atoms, 256 k-points, further k-points of its own for the field's response): 1.7 min on 32 vCPUs (Intel Xeon).", "Together these used 1.8 vCPU-hours."]}}